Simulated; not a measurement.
{"formula": "PaU2O6", "space_group": "Immm", "property": "magnetic ground state among collinear orders", "method": {"name": "r²SCAN+U (U = 1 eV on uranium)", "program": "dft", "known_error": "On oxides and halides of Ce and uranium we have tested it on only two measured magnets, which are too few to give its error."}, "notes": ["The moments are spins alone, and a site's is that within a sphere whose radius is about 0.4 of its atom's shortest bond.", "The values with spin–orbit coupling rest on a further run, with no atom moved and the spins started along c. All the others leave it out. A small change in an actinide's spin doesn't show that the coupling matters little.", "Few compounds of Pa have been made, so a missing competing phase is likelier than usual.", "The moments on uranium are the spins alone, without the orbital moment, which opposes the spin and is usually as large or larger. The real moments on uranium, and their order, may be quite different, or they may vanish."], "caution": "Some of these results are doubtful; see the notes after them.", "values": {"magnetic_order": "antiferromagnetic", "kind_of_order_is_decided_in_this_method": true, "net_moment_μB_per_formula_unit": 0.0, "site_moments_μB": {"U": [2.01, -2.01]}, "with_spin_orbit": {"sizes_of_spin_moments_μB": {"U": 1.87}}, "without_it_on_the_same_k_points": {"sizes_of_spin_moments_μB": {"U": 2.01}}, "list_of_orders": [{"order": "the ground state's order (spins opposed in none of the U–U pairs at 3.83 Å and all at 3.89 Å)", "energy_meV_per_magnetic_atom": -5.4}, {"order": "spins opposed in none of the U–U pairs at 3.83 Å and 1/5 at 3.89 Å", "energy_meV_per_magnetic_atom": -4.7}, {"order": "spins opposed in none of the U–U pairs at 3.83 Å and 3/5 at 3.89 Å", "energy_meV_per_magnetic_atom": -4.0}, {"order": "parallel spins", "energy_meV_per_magnetic_atom": 0}, {"order": "spins opposed in all of the U–U pairs at 3.83 Å and 3/5 at 3.89 Å", "energy_meV_per_magnetic_atom": 68}]}, "structure": {"cell": {"a": 3.83, "b": 5.512, "c": 11.701}, "sites": [["Pa", "2a", 0, 0, 0], ["U", "4i", 0, 0, 0.3342], ["O", "4h", 0, 0.2647, 0.5], ["O", "8l", 0, 0.245, 0.1603]], "relaxed_in": "r²SCAN+U (U = 1 eV on uranium)", "starting_structure": "a guess, made by putting other elements into another crystal's structure, and relaxing or resizing it with learned potentials"}, "ground_state": {"method": "r²SCAN+U", "program": "dft", "energy_above_hull_meV_per_atom": 2}, "notes_on_the_results": {"notes": ["By their coarse meshes of k-points, the list's energies can be several meV off.", "Spins are parallel out to 3.83 Å, and opposed in all of the U–U pairs at 3.89 Å and in all at 5.45 Å. The spins form alternating (001) layers, 2.0 to 3.9 Å apart.", "This is the lowest state found from 12 collinear starts. The list's distances and energies, per U, are from rougher runs with fewer k-points, on the structure relaxed from parallel spins. With the two compared states relaxed and with the full k-points, this state lies 6.0 meV per U below parallel spins. The list leaves out further states, from +2.4 up.", "The electrons with a U may settle in several states, and this is the lowest that a search found in this cell.", "r²SCAN puts the filled 5f levels of protactinium too high and the empty ones too low, which can close a gap. Such salts are usually insulators, so the real crystal may well have a gap.", "Spin–orbit coupling takes the ground state's density of states at the Fermi level from 0.26 to 0.45 per eV per atom."]}}